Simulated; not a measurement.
{"material": "amorphous SiO₂/largely crystalline HfO₂ with an oxide layer of 50% Mg and 50% U", "family": "dipole layers between amorphous silica and largely crystalline hafnia", "design": {"dopant": "U", "codopant": "Mg", "share": 50}, "added_cations_1e14_per_cm2": {"Mg": 3.63, "U": 3.63}, "method": "Learned potentials made this structure. NEP89 quenched the two films, and PET-MAD relaxed them, and then, with every mass set to 25 u, melted the middle of the stack at 5000 K, held it at 3200 K for 4.5 ps, cooled it to 1400 K in 9 ps and then to 100 K, and relaxed it. r²SCAN at 500 eV (PAW, Γ point, dipole correction) then relaxed it for up to 12 steps, towards 0.12 eV/Å. Atoms tagged 0 stayed where the potentials put them, and those tagged 2 moved as one body. The undoped stacks' and crystalline oxides' values were calculated beforehand in the DFT code, with the same PAW files. A threshold shift is the vacuum step of a blank, which is the same stack with a layer of HfO₂, less this stack's.", "check_against_measurements": "This method missed its check: for six elements, differences between mean shifts were 0.32 V off, where 0.25 was allowed and predicting no change gives 0.44. That supports a large change's direction, and not its size. The other quantities are unchecked. No measured shift was compared for U.", "limits": "There is no silicon channel, gate metal or fixed charge, and the layer was put at the interface by hand. The potentials have no explicit long-range electrostatics. PET-MAD's energies favour large dipoles more than r²SCAN's do, so it probably exaggerates differences between layers. The slab's free faces can set its gap. The melt's height is fixed by an assumed volume for each oxide, which the added thickness mostly repeats.", "note": "This is one small glass. Its step scatters from glass to glass by 0.6 to 1.2 V, depending on the layer, so only the mean of many is a prediction. A state's shares are as the DFT code divides it among the atoms, and another division would give other shares.", "zero_of_the_shifts": "The blank only adds HfO₂ to HfO₂, which should shift nothing, yet its vacuum step lies 0.26 ± 0.05 V from that of the stack with no layer, for an unknown cause. So the zero of these shifts is unsure by about that much, and those from the blank were mostly more negative than the measured ones.", "threshold_shift_of_all_cells_V": {"mean": -0.366, "standard_error": 0.068, "cells": 126, "mean_from_the_stack_with_no_layer": -0.092}, "r2SCAN": {"vacuum_step_hafnia_less_silica_eV": -2.318, "slab_gap_eV": 0.523, "highest_filled_state_shares": {"O": 0.95, "Si": 0.03, "Hf": 0.0, "Mg": 0.01, "U": 0.0}, "lowest_empty_state_shares": {"O": 0.09, "Si": 0.0, "Hf": 0.0, "Mg": 0.0, "U": 0.9}, "threshold_shift_V": 0.527, "largest_force_left_eV_per_angstrom": 0.056, "dopants": {"Mg": {"effective_coordination_number": 4.36, "oxygen_bond_angstrom": 2.031, "share_of_its_oxygens_on_Si": 0.44, "share_of_its_oxygens_on_Hf": 0.62}, "U": {"effective_coordination_number": 4.72, "oxygen_bond_angstrom": 2.041, "share_of_its_oxygens_on_Si": 0.21, "share_of_its_oxygens_on_Hf": 0.63}}, "Si_O_Si_bridges": 42, "oxygens_on_one_Si": 12, "O_O_bonds": 0}, "structure_from_the_learned_potentials": {"cell_angstrom": [10.5, 10.5, 29.0], "elements": "O O Si O Si O Si O O O O Si O Si O O Si O O O O O O Si O O O O Si O O O Si Si Si O O Si O O Si O Si O O Si Si O O Si O Si Si O Si Si O O O O O O O O O O O Si O O Si Si Hf O O Hf O Hf Hf O O O O O O Hf O Hf O O O O O Hf Hf O Hf Hf O O Hf Hf O O Hf Hf Hf O O Hf O Hf O O O O O O Hf Hf O O O Hf O Hf O O O O O O O O O O O O Hf O O O Hf Hf O O O O O Mg U O O O O O U Mg O O O Mg O O O U Mg U", "tags": "111000110001001010101111110011110111101001001100010100001011100110110101222222112212222211212222122111211211212111222212121211211121111121121121111111111111111111111111", "positions_angstrom": [[7.598, 2.668, 10.251], [1.505, 3.97, 8.984], [2.004, 6.5, 10.776], [10.055, 2.446, 8.878], [4.059, 4.326, 5.928], [10.076, 6.903, 7.72], [2.015, 8.822, 15.216], [8.321, 1.237, 12.64], [9.13, 8.247, 5.841], [6.52, 6.773, 7.683], [8.006, 0.011, 5.773], [5.283, 0.101, 11.061], [5.602, 4.932, 5.862], [1.937, 6.441, 5.62], [1.471, 7.544, 9.633], [5.473, 0.71, 6.51], [9.754, 4.919, 11.25], [7.048, 4.171, 7.915], [6.896, 7.633, 12.135], [9.766, 10.467, 7.626], [9.229, 0.466, 10.139], [5.527, 7.914, 9.716], [4.244, 0.332, 9.837], [3.296, 1.546, 9.368], [6.171, 4.453, 10.59], [6.349, 7.746, 14.972], [3.003, 5.303, 5.082], [2.064, 6.485, 7.245], [9.312, 0.313, 11.735], [10.129, 0.865, 14.87], [3.135, 5.576, 9.984], [6.779, 10.032, 10.833], [3.913, 1.186, 6.354], [7.67, 8.672, 11.164], [7.464, 4.155, 9.517], [5.453, 1.684, 11.524], [4.581, 9.597, 12.109], [9.46, 9.825, 6.136], [8.813, 4.996, 9.864], [7.665, 1.368, 7.968], [1.809, 9.397, 5.877], [8.106, 7.995, 9.737], [6.841, 5.403, 6.859], [6.835, 9.361, 7.886], [8.958, 9.242, 11.982], [0.74, 2.843, 9.859], [6.793, 7.977, 8.742], [0.389, 10.054, 5.352], [3.007, 0.001, 5.645], [6.404, 2.984, 11.35], [3.948, 2.685, 5.636], [3.082, 4.339, 8.944], [1.074, 7.456, 8.081], [0.328, 6.162, 5.315], [9.141, 1.09, 8.642], [9.542, 6.713, 6.193], [0.582, 5.882, 11.295], [3.537, 4.511, 7.409], [3.917, 3.055, 9.54], [6.757, 3.215, 12.952], [0.023, 3.446, 11.191], [3.166, 1.264, 7.8], [1.465, 8.93, 7.44], [0.284, 0.68, 12.29], [1.526, 9.723, 13.984], [2.218, 7.992, 5.115], [9.488, 3.961, 15.888], [7.284, 1.833, 13.701], [8.254, 5.712, 6.08], [1.827, 1.636, 10.088], [6.946, 0.243, 7.016], [0.824, 0.692, 13.807], [9.96, 8.87, 23.481], [2.956, 2.373, 21.912], [8.205, 4.777, 23.907], [8.208, 0.963, 22.392], [9.954, 2.375, 21.909], [4.707, 0.963, 22.395], [1.55, 10.241, 18.514], [3.013, 4.066, 17.432], [2.956, 7.621, 21.896], [1.208, 10.015, 23.913], [7.694, 2.24, 15.233], [8.211, 10.019, 23.913], [9.958, 5.093, 22.093], [6.458, 8.872, 23.485], [6.456, 10.348, 22.103], [1.209, 6.208, 22.375], [9.136, 3.09, 18.194], [6.613, 5.038, 15.886], [4.704, 10.018, 23.918], [8.214, 6.293, 20.298], [9.963, 7.621, 21.893], [2.958, 3.626, 23.494], [6.457, 3.629, 23.489], [8.206, 2.333, 23.864], [2.926, 2.612, 19.756], [9.956, 3.627, 23.491], [9.959, 10.347, 22.097], [6.162, 0.712, 14.125], [5.034, 7.877, 16.305], [6.072, 1.066, 16.199], [4.709, 2.331, 23.869], [4.556, 3.771, 19.415], [5.108, 4.684, 17.331], [1.208, 0.962, 22.391], [10.154, 2.284, 19.703], [1.263, 6.303, 20.323], [1.208, 7.572, 23.851], [10.004, 7.134, 19.604], [1.208, 4.771, 23.909], [9.423, 1.817, 16.449], [1.322, 1.029, 20.227], [2.915, 7.05, 12.006], [6.458, 5.094, 22.087], [8.21, 7.579, 23.846], [6.453, 2.374, 21.908], [2.96, 5.091, 22.095], [2.844, 7.525, 19.823], [8.208, 6.212, 22.373], [1.754, 4.453, 15.171], [4.709, 4.775, 23.909], [6.256, 1.332, 18.317], [2.957, 8.87, 23.483], [3.046, 1.311, 18.156], [6.538, 7.323, 19.603], [1.203, 2.328, 23.866], [4.689, 6.676, 20.302], [1.745, 9.571, 16.616], [5.352, 9.761, 16.876], [6.46, 7.624, 21.894], [6.321, 9.263, 19.351], [1.182, 3.526, 19.618], [3.944, 6.013, 15.816], [10.084, 0.66, 18.321], [3.312, 9.316, 19.15], [4.711, 7.578, 23.846], [8.17, 1.34, 20.217], [6.235, 2.683, 19.764], [2.958, 10.346, 22.1], [8.807, 8.678, 19.225], [4.685, 1.327, 20.324], [4.708, 6.21, 22.374], [7.979, 10.374, 18.769], [1.53, 7.271, 15.118], [3.964, 0.792, 15.426], [5.364, 6.721, 17.932], [1.967, 1.807, 14.125], [7.809, 6.664, 17.823], [4.483, 10.137, 13.906], [2.817, 2.268, 16.032], [7.995, 0.329, 16.815], [10.369, 6.02, 17.843], [8.626, 6.355, 14.862], [8.714, 5.193, 12.45], [4.984, 2.846, 16.326], [7.11, 6.109, 13.78], [4.798, 10.466, 18.813], [1.006, 2.238, 16.676], [6.772, 4.163, 18.397], [0.943, 8.605, 19.423], [4.864, 7.599, 11.448], [3.634, 8.554, 14.859], [2.513, 6.869, 17.885], [5.277, 5.952, 13.211], [1.83, 5.661, 16.578], [3.364, 6.593, 13.885], [8.504, 5.149, 16.965]]}, "structure_after_r2SCAN": {"cell_angstrom": [10.5, 10.5, 29.0], "elements": "O O Si O Si O Si O O O O Si O Si O O Si O O O O O O Si O O O O Si O O O Si Si Si O O Si O O Si O Si O O Si Si O O Si O Si Si O Si Si O O O O O O O O O O O Si O O Si Si Hf O O Hf O Hf Hf O O O O O O Hf O Hf O O O O O Hf Hf O Hf Hf O O Hf Hf O O Hf Hf Hf O O Hf O Hf O O O O O O Hf Hf O O O Hf O Hf O O O O O O O O O O O O Hf O O O Hf Hf O O O O O Mg U O O O O O U Mg O O O Mg O O O U Mg U", "tags": "111000110001001010101111110011110111101001001100010100001011100110110101222222112212222211212222122111211211212111222212121211211121111121121121111111111111111111111111", "positions_angstrom": [[7.635, 2.653, 10.223], [1.518, 3.962, 8.994], [2.037, 6.493, 10.752], [10.055, 2.446, 8.878], [4.059, 4.326, 5.928], [10.076, 6.903, 7.72], [2.158, 8.726, 15.126], [8.456, 1.221, 12.609], [9.13, 8.247, 5.841], [6.52, 6.773, 7.683], [8.006, 0.011, 5.773], [5.322, 0.075, 11.023], [5.602, 4.932, 5.862], [1.937, 6.441, 5.62], [1.48, 7.543, 9.636], [5.473, 0.71, 6.51], [9.811, 4.892, 11.2], [7.048, 4.171, 7.915], [6.974, 7.592, 12.127], [9.766, 10.467, 7.626], [9.266, 0.436, 10.121], [5.554, 7.93, 9.744], [4.281, 0.332, 9.818], [3.316, 1.537, 9.36], [6.206, 4.442, 10.589], [6.526, 7.683, 14.897], [3.003, 5.303, 5.082], [2.064, 6.485, 7.245], [9.405, 0.259, 11.699], [10.311, 0.766, 14.8], [3.166, 5.577, 9.96], [6.833, 10.024, 10.853], [3.913, 1.186, 6.354], [7.716, 8.654, 11.141], [7.488, 4.146, 9.5], [5.496, 1.66, 11.512], [4.621, 9.565, 12.066], [9.46, 9.825, 6.136], [8.845, 4.979, 9.845], [7.665, 1.368, 7.968], [1.809, 9.397, 5.877], [8.125, 7.98, 9.714], [6.841, 5.403, 6.859], [6.835, 9.361, 7.886], [9.013, 9.205, 11.966], [0.761, 2.816, 9.845], [6.793, 7.977, 8.742], [0.389, 10.054, 5.352], [3.007, 0.001, 5.645], [6.44, 2.961, 11.314], [3.948, 2.685, 5.636], [3.096, 4.327, 8.937], [1.074, 7.456, 8.081], [0.328, 6.162, 5.315], [9.141, 1.09, 8.642], [9.542, 6.713, 6.193], [0.631, 5.846, 11.279], [3.537, 4.511, 7.409], [3.931, 3.047, 9.548], [6.84, 3.189, 12.912], [0.045, 3.41, 11.19], [3.166, 1.264, 7.8], [1.465, 8.93, 7.44], [0.401, 0.588, 12.218], [1.67, 9.607, 13.884], [2.218, 7.992, 5.115], [9.659, 3.884, 15.745], [7.386, 1.802, 13.629], [8.254, 5.712, 6.08], [1.848, 1.616, 10.083], [6.946, 0.243, 7.016], [0.978, 0.579, 13.714], [10.174, 8.826, 23.353], [3.17, 2.329, 21.784], [8.419, 4.733, 23.78], [8.422, 0.918, 22.265], [10.168, 2.331, 21.781], [4.921, 0.918, 22.268], [1.736, 10.172, 18.401], [3.155, 4.003, 17.376], [3.17, 7.576, 21.768], [1.422, 9.97, 23.785], [7.832, 2.174, 15.162], [8.425, 9.975, 23.786], [10.172, 5.049, 21.965], [6.672, 8.827, 23.357], [6.67, 10.303, 21.976], [1.423, 6.164, 22.248], [9.327, 3.042, 18.077], [6.774, 4.937, 15.78], [4.918, 9.974, 23.79], [8.433, 6.224, 20.17], [10.177, 7.577, 21.765], [3.172, 3.582, 23.366], [6.671, 3.585, 23.361], [8.419, 2.289, 23.737], [3.119, 2.563, 19.629], [10.17, 3.583, 23.363], [10.173, 10.303, 21.969], [6.254, 0.685, 14.043], [5.19, 7.823, 16.205], [6.243, 0.997, 16.118], [4.923, 2.287, 23.741], [4.763, 3.711, 19.277], [5.281, 4.646, 17.261], [1.422, 0.918, 22.263], [10.355, 2.225, 19.582], [1.474, 6.25, 20.192], [1.421, 7.528, 23.724], [10.212, 7.084, 19.494], [1.422, 4.727, 23.781], [9.594, 1.752, 16.33], [1.53, 0.973, 20.099], [2.952, 7.015, 11.993], [6.672, 5.05, 21.96], [8.424, 7.534, 23.719], [6.667, 2.329, 21.781], [3.173, 5.047, 21.967], [3.053, 7.477, 19.709], [8.422, 6.167, 22.246], [2.034, 4.398, 15.037], [4.923, 4.731, 23.782], [6.449, 1.296, 18.191], [3.171, 8.825, 23.356], [3.213, 1.264, 18.014], [6.76, 7.27, 19.478], [1.417, 2.284, 23.738], [4.902, 6.63, 20.172], [1.865, 9.461, 16.522], [5.552, 9.689, 16.782], [6.674, 7.58, 21.767], [6.52, 9.206, 19.233], [1.373, 3.465, 19.513], [4.103, 5.943, 15.761], [10.286, 0.621, 18.182], [3.511, 9.26, 19.008], [4.925, 7.533, 23.719], [8.369, 1.286, 20.089], [6.448, 2.628, 19.648], [3.171, 10.301, 21.972], [9.011, 8.626, 19.115], [4.887, 1.284, 20.191], [4.922, 6.166, 22.246], [8.174, 10.304, 18.648], [1.688, 7.16, 15.04], [4.107, 0.696, 15.439], [5.58, 6.668, 17.816], [2.16, 1.663, 14.039], [8.041, 6.633, 17.692], [4.548, 10.123, 13.84], [3.005, 2.244, 15.922], [8.172, 0.249, 16.704], [10.573, 5.948, 17.701], [8.733, 6.267, 14.848], [8.774, 5.208, 12.412], [5.118, 2.806, 16.213], [7.218, 6.043, 13.697], [4.999, 10.408, 18.705], [1.193, 2.209, 16.544], [6.971, 4.152, 18.297], [1.144, 8.556, 19.335], [4.89, 7.554, 11.449], [3.776, 8.487, 14.795], [2.726, 6.794, 17.779], [5.344, 5.912, 13.167], [1.993, 5.58, 16.5], [3.457, 6.449, 13.811], [8.675, 5.079, 16.842]]}, "run_times": ["melt and quench of 2 cells with the learned potential PET-MAD, 64 runs (168 atoms): 2,465 to 4,937 s each on 4 vCPUs (AMD EPYC, Intel Xeon).", "r²SCAN relaxation, 128 runs (168 atoms): 427 to 2,432 s each on 16 vCPUs (AMD EPYC, Intel Xeon).", "HSE06 single point, 4 runs (168 atoms): 837 to 1,033 s each on 16 vCPUs (AMD EPYC)."]}